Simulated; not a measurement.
{"formula": "FePd9Sn2", "space_group": "P4/mmm", "property": "orbital make-up of the electronic states", "method": {"name": "r²SCAN, with Löwdin's projections of the states", "program": "our DFT code", "known_error": "In our tests on 61 crystals, our DFT code and VASP agreed within 0.05 eV on a centre and 1 point on a share nine times in ten, but another choice of orbitals often changes a share by 10 to 60% of itself, and typically moves a centre by 0.1 eV, or by 0.3 for an early metal's d and 0.7 for a metal's p."}, "notes": ["Our DFT code projects the states on free atoms' orbitals, made orthogonal by Löwdin's method, and our own script averages over energy, so counts and shares are approximate.", "A shell's centre is the mean energy of the middle 80% of its filled states, over all its element's atoms, and its marks are the means around their 10% and 90% points. Its count includes its share of the bonds, so a formally empty shell has one too.", "Energies are from the Fermi level, and states are counted down to −12 eV, or −17 for Sn 5s and Sn 5p. A shell may have gaps between its marks, so its centre is a mean and needn't be a level. Weight in a distant band can pull a mark far out, and the centre too.", "Densities of states are of both spins, and are converged to about 5%, except beside narrow peaks and in dips. Those at the Fermi level are averaged over about 0.1 eV, so beside a steep edge they take in its tail.", "The rest of the states lies in shells that aren't named, such as most elements' outer s, or in no orbital, as between the atoms. Most metals' empty p shells aren't projected on, so their neighbours' counts and shares take in part of that weight.", "These states are calculated without spin–orbit coupling, which would split Sn 5p.", "The remaining notes are on the crystal's structure and ground state.", "r²SCAN puts the magnetic metals Cr, Fe and Co too low in energy beside many of their compounds, so one that has been made can seem unstable, most of all where that element is among its competing phases.", "r²SCAN can give a metal moments that are too large, or that the real one lacks, and can choose the wrong order."], "structure": {"cell": {"a": 3.969, "c": 11.799}, "sites": [["Fe", "1a", 0, 0, 0], ["Pd", "1c", 0.5, 0.5, 0], ["Pd", "2e", 0, 0.5, 0.5], ["Pd", "2h", 0.5, 0.5, 0.3299], ["Pd", "4i", 0, 0.5, 0.1575], ["Sn", "2g", 0, 0, 0.3281]], "relaxed_in": "r²SCAN", "starting_structure": "a calculated one from the Alexandria database"}, "values": {"filled_shells": {"Fe 3d": {"electrons_per_atom": 6.3, "centre_eV": -4.16, "lower_mark_eV": -5.5, "upper_mark_eV": -1.4}, "Pd 4d": {"electrons_per_atom": 9.4, "centre_eV": -2.79, "lower_mark_eV": -4.8, "upper_mark_eV": -0.9}, "Sn 5s": {"electrons_per_atom": 1.4, "centre_eV": -7.66, "lower_mark_eV": -9.6, "upper_mark_eV": -1.0}, "Sn 5p": {"electrons_per_atom": 2.4, "centre_eV": -4.27, "lower_mark_eV": -5.9, "upper_mark_eV": -1.4}}, "states_at_the_fermi_level_per_eV_per_atom": 0.46, "mean_states_per_eV_per_atom_in_ranges_from_the_fermi_level": {"−1.5 to 0 eV": 1.11, "−0.3 to 0 eV": 0.67, "0 to 0.3 eV": 0.29, "0 to 1.5 eV": 0.49}, "shares_at_the_fermi_level_percent": {"Pd 4d": 66, "Sn 5p": 8, "Fe 3d": 6, "Sn 5s": 3, "the rest": 16}, "states_at_the_fermi_level_per_eV_per_atom_of_its_element": {"Fe 3d": 0.33, "Pd 4d": 0.41, "Sn 5s": 0.087, "Sn 5p": 0.23}}, "ground_state": {"method": "r²SCAN", "program": "our DFT code", "energy_above_hull_meV_per_atom": 17, "magnetic_order": "ferromagnetic"}, "notes_on_the_results": {"notes": ["Within 1.5 eV of the Fermi level the density of states, per eV and atom and averaged over about 0.1 eV, is highest (1.89) at the lower end of that range. Within 1.5 eV of the Fermi level it is lowest (0.24) at +0.25 eV."]}, "run_times": {"this_property": ["Our DFT code, r²SCAN single point with density of states (12 atoms, 243 k-points, 1,734-point k-mesh for the density of states, spin-polarised): 52 s on 16 vCPUs (AMD EPYC)."]}}